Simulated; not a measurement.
{"formula": "ScPtP", "space_group": "P2_1/m", "property": "relaxed structure and formation energy", "method": {"name": "r²SCAN", "program": "our DFT code", "known_error": "On compounds other than oxides and halides in our tests, it missed measured formation enthalpies by 0.06 eV per atom and volumes by 1.6% on average. Its competing phases and elements may have used any of our builds. Put on one zero, their energies agreed within 0.13 meV per atom in nine of ten, but about one magnetic run in fifty ended in another state."}, "notes": ["A learned potential took the relaxation's first steps, and DFT finished it. No distortion of lower symmetry was looked for, except any that an order of spins or orbitals brings, so the crystal may be unstable against one.", "The values with spin–orbit coupling rest on a further run, with no atom moved. All the others leave it out. In our tests on six compounds, our DFT code and VASP differed by 0.01 eV per atom on average in the coupling's effect on the formation energy.", "The hull is built from a list of measured and predicted phases of these elements, in the same method. Most of those were relaxed by a learned potential and then loosely by DFT, which in a few left the potential's cell as it was.", "In our tests the cohesive energies of 22 transition metals missed by 0.4 eV per atom on average, and a compound carries its elements' errors in proportion.", "The states at the Fermi level are averaged over about 0.1 eV.", "A label such as Sc1 counts that element's sites, in the structure's order.", "The formation energy is relative to hcp Sc (ferromagnetic in r²SCAN, unlike the real metal; the moments lower that metal by about 40 meV per Sc atom), fcc Pt and black P (measured enthalpies usually start from red P or else from white P, which lies higher)."], "structure": {"cell": {"a": 6.542, "b": 3.876, "c": 11.172, "beta": 90.2}, "sites": [["Sc", "2e", 0.0305, 0.25, 0.2105], ["Sc", "2e", 0.5325, 0.25, 0.1192], ["Sc", "2e", 0.6562, 0.25, 0.4194], ["Pt", "2e", 0.0126, 0.25, 0.595], ["Pt", "2e", 0.1553, 0.25, 0.9573], ["Pt", "2e", 0.6257, 0.25, 0.7079], ["P", "2e", 0.251, 0.25, 0.4177], ["P", "2e", 0.2646, 0.25, 0.7509], ["P", "2e", 0.7501, 0.25, 0.9153]], "relaxed_in": "r²SCAN", "before_relaxation": {"source": "a calculated one from the Alexandria database", "space_group": "P2_1/m", "cell": {"a": 6.573, "b": 3.887, "c": 11.221, "beta": 90.24}, "sites": [["Sc", "2e", 0.0317, 0.25, 0.2107], ["Sc", "2e", 0.5331, 0.25, 0.1192], ["Sc", "2e", 0.6558, 0.25, 0.4192], ["Pt", "2e", 0.0124, 0.25, 0.5946], ["Pt", "2e", 0.154, 0.25, 0.958], ["Pt", "2e", 0.6259, 0.25, 0.707], ["P", "2e", 0.2516, 0.25, 0.4183], ["P", "2e", 0.2645, 0.25, 0.7513], ["P", "2e", 0.749, 0.25, 0.915]]}}, "values": {"formation_energy_eV_per_atom": -1.347, "energy_above_hull_meV_per_atom": 8, "cohesive_energy_eV_per_atom": 5.71, "band_gap_eV": 0.0, "states_at_fermi_level_per_eV_per_atom": 0.19, "unenhanced_sommerfeld_coefficient_mJ_per_K2_per_mol_of_atoms": 0.45, "density_g_per_cm3": 9.53, "volume_Å3_per_atom": 15.74, "magnetic_order": "none", "formation_energy_with_spin_orbit_eV_per_atom": -1.329, "band_gap_with_spin_orbit_eV": 0.0, "states_at_fermi_level_with_spin_orbit_per_eV_per_atom": 0.2, "dimensions_of_bonding": 3, "is_polar": false, "nearest_neighbours_Å": {"Pt–P": 2.39, "Sc–P": 2.65}, "neighbours": {"Sc1": "5 P (1 at 2.72, 2 at 2.77 and 2 at 2.79 Å), 7 Pt (2 at 2.93, 3 at 2.95 and 2 at 3.10 Å) and 3 Sc (1 at 3.39, 1 at 3.41 and 1 at 3.44 Å)", "Sc2": "5 P (1 at 2.69, 2 at 2.70 and 2 at 2.76 Å), 5 Pt (2 at 2.93, 2 at 2.94 and 1 at 3.05 Å) and 5 Sc at 3.32 to 3.45 Å", "Sc3": "5 P (1 at 2.65, 2 at 2.73 and 2 at 2.77 Å), 6 Pt at 2.91 to 3.23 Å and 4 Sc (2 at 3.35, 1 at 3.39 and 1 at 3.45 Å)", "Pt1": "4 P (1 at 2.39, 1 at 2.53 and 2 at 2.60 Å), 3 Pt (1 at 2.83 and 2 at 2.88 Å) and 5 Sc (2 at 2.91, 2 at 2.93 and 1 at 3.04 Å) [PtP₄ tetrahedron, angles 97 to 120°]", "Pt2": "4 P (1 at 2.42, 2 at 2.48 and 1 at 2.69 Å), 6 Sc (2 at 2.94, 3 at 2.95 and 1 at 3.05 Å) and 2 Pt at 2.97 Å [PtP₄ tetrahedron, uneven bonds, angles 97 to 118°]", "Pt3": "4 P (1 at 2.41, 1 at 2.45 and 2 at 2.53 Å), 1 Pt at 2.83 Å and 7 Sc at 2.93 to 3.23 Å [PtP₄ tetrahedron, angles 98 to 115°]", "P1": "5 Pt (3 at 2.53 and 2 at 2.60 Å) and 4 Sc (1 at 2.65, 1 at 2.72 and 2 at 2.73 Å)", "P2": "3 Pt (1 at 2.39, 1 at 2.41 and 1 at 2.42 Å) and 6 Sc (2 at 2.76 and 4 at 2.77 Å) [PPt₃Sc₆ tricapped trigonal prism]", "P3": "4 Pt (1 at 2.45, 2 at 2.48 and 1 at 2.69 Å) and 5 Sc (1 at 2.69, 2 at 2.70 and 2 at 2.79 Å)"}, "lowest_mixture_of_other_formulas": [{"formula": "ScP", "space_group": "Fm-3m", "share_of_atoms": 0.476, "formation_energy_eV_per_atom": -1.693, "structure_is_from": "the Materials Project"}, {"formula": "ScPt3", "space_group": "Pm-3m", "share_of_atoms": 0.381, "formation_energy_eV_per_atom": -1.119, "structure_is_from": "the Materials Project"}, {"formula": "PtP2", "space_group": "Pa-3", "share_of_atoms": 0.143, "formation_energy_eV_per_atom": -0.794, "structure_is_from": "the Materials Project"}], "energy_above_that_mixture_meV_per_atom": -1}, "notes_on_the_results": {"notes": ["Through its 5 P, Sc1 shares edges with 5 Sc and 7 Pt, and corners with 11 Sc (Sc–P–Sc 122 to 141°) and 5 Pt. Through its 5 P, Sc2 shares edges with 7 Sc and 5 Pt, and corners with 8 Sc (Sc–P–Sc 134 to 141°) and 8 Pt. Through its 5 P, Sc3 shares edges with 6 Sc and 6 Pt, and corners with 7 Sc (Sc–P–Sc 122 to 140°) and 9 Pt. Through its 4 P, Pt1 shares edges with 5 Sc and 3 Pt, and corners with 8 Sc and 8 Pt (Pt–P–Pt 97 to 139°). Through its 4 P, Pt2 shares edges with 6 Sc and 2 Pt, and corners with 9 Sc and 7 Pt (Pt–P–Pt 103 to 129°). Through its 4 P, Pt3 shares edges with 7 Sc and 1 Pt, and corners with 5 Sc and 11 Pt (Pt–P–Pt 100 to 139°).", "The crystal lies 8 meV per atom above another structure of this formula, one from the Materials Project in space group Pnma. That structure has a formation energy of −1.355 eV per atom and 15.8 Å³ per atom, and is listed with 12 atoms in its primitive cell. On its own mesh of k-points, that structure's gap is zero in r²SCAN. The Materials Project or the COD lists a sample in that space group.", "No lower state came from starting with parallel spins.", "It has no gap, as the valence and conduction bands overlap, by at least 0.47 eV.", "With spin–orbit coupling it has no gap, as the valence and conduction bands overlap by at least 0.40 eV. Without it there is none, as they overlap by at least 0.47 eV. The two overlaps come from different k-points, so a change in them needn't all be the coupling's."]}, "run_times": {"relaxation_and_ground_state": ["The learned potential PET-MAD, first guess at the structure, which DFT may not use (18 atoms): 12 s on 4 vCPUs (AMD EPYC).", "Our DFT code, r²SCAN single point (18 atoms, 30 k-points, spin-polarised): 14 s on 4 vCPUs (AMD EPYC).", "Our DFT code, r²SCAN single point, 4 runs (18 atoms): from 8 s (112 k-points, light settings) to 16 s (324 k-points) on 16 vCPUs (AMD EPYC), summing to 43 s.", "Our DFT code, r²SCAN relaxation (18 atoms, 144 k-points, 6 steps): 20 s on 16 vCPUs (AMD EPYC).", "Our DFT code, r²SCAN single point with band energies, 3 runs (18 atoms, 150 k-points): from 11 s (bands at 20 k-points) to 16 s (bands at 232 k-points) on 16 vCPUs (AMD EPYC), summing to 39 s.", "Our DFT code, r²SCAN single point with density of states (18 atoms, 72 k-points, 576-point k-mesh for the density of states): 21 s on 16 vCPUs (AMD EPYC).", "Our DFT code, r²SCAN+SOC single point with density of states (18 atoms, 72 k-points, 576-point k-mesh for the density of states): 62 s on 16 vCPUs (Intel Xeon).", "Our DFT code, r²SCAN+SOC single point with band energies (18 atoms, 72 k-points, bands at 16 k-points): 22 s on 16 vCPUs (AMD EPYC).", "Together these used 57 vCPU-minutes."]}}